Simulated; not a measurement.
{"formula": "Ba6PoSe5", "space_group": "C2/m", "property": "electric field gradients and quadrupole couplings", "method": {"name": "r²SCAN+rVV10", "program": "dft", "known_error": "In our tests on 74 crystals, 83 quadrupole couplings of various elements lay typically 10% from the measured ones, and within 25% four times in five, though small ones can be far off."}, "notes": ["The gradients are for atoms at rest. Vzz is the tensor's principal value of largest size. A coupling is the size of eQVzz/h, for the isotope's tabulated quadrupole moment Q (Stone, IAEA, INDC(NDS)-0833, 2021). A site's number counts its element's sites in the structure's order.", "Spin–orbit coupling is left out, which can move the gradients at and beside Po. In our tests it moved some heavy elements' by next to nothing, and Bi's in Bi₂Se₃ by over half.", "We haven't compared a gradient at Po with measurement, so the known error doesn't cover it.", "The remaining notes are on the crystal's structure and ground state.", "Nearly all the compounds of Po from which the hull is built are copies of like elements' compounds, so a missing competing phase is likelier than usual.", "Without spin–orbit coupling, the gap in r²SCAN+rVV10 of a compound of Pb, Bi or Po can be far wider than the real one, as it is in PbTe and Bi₂Te₃.", "With spin–orbit coupling a gap in r²SCAN+rVV10 is usually too narrow, so it needn't be nearer the real one than the gap without."], "caution": "Some of these results are doubtful; see the notes after them.", "values": {"sites": {"Ba1": {"Vzz_1e21_V_per_m2": -1.9, "asymmetry": 0.36, "Vzz_axis": "along its bonds to Po and Se", "isotope": "137Ba", "quadrupole_coupling_size_MHz": 10.8, "highest_NQR_line_MHz": 5.54}, "Ba2": {"Vzz_1e21_V_per_m2": -1.9, "asymmetry": 0.18, "Vzz_axis": "along its bonds to Po and Se", "isotope": "137Ba", "quadrupole_coupling_size_MHz": 10.8, "highest_NQR_line_MHz": 5.45}, "Po": {"Vzz_1e21_V_per_m2": -0.7, "asymmetry": 0.13}, "Se1": {"Vzz_1e21_V_per_m2": -2.39, "asymmetry": 0.95}, "Se2": {"Vzz_1e21_V_per_m2": 0.99, "asymmetry": 0.0}, "Se3": {"Vzz_1e21_V_per_m2": 1.58, "asymmetry": 0.08}}}, "structure": {"cell": {"a": 8.211, "b": 14.215, "c": 8.204, "beta": 109.52}, "sites": [["Ba", "4i", 0.26, 0, 0.7423], ["Ba", "8j", 0.2414, 0.3268, 0.7447], ["Po", "2a", 0, 0, 0], ["Se", "2d", 0, 0.5, 0.5], ["Se", "4g", 0, 0.3331, 0], ["Se", "4h", 0, 0.1642, 0.5]], "relaxed_in": "r²SCAN+rVV10", "starting_structure": "a guess, made by putting other elements into another crystal's structure, with its cell estimated from like compounds, by learned potentials and a fit to DFT's volumes"}, "ground_state": {"method": "r²SCAN+rVV10", "program": "dft", "energy_above_hull_meV_per_atom": 19, "magnetic_order": "none"}, "notes_on_the_results": {"notes": ["Where the asymmetry is near 1, Vzz's sign and axis say little."]}, "run_times": {"this_property": ["r²SCAN+rVV10 single point with electric field gradients (12 atoms, 100 k-points): 22 s on 16 vCPUs (Intel Xeon)."]}}